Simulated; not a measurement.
{"formula": "Tb3WO6(BO3)", "space_group": "P6_3", "property": "piezoelectric response", "method": {"name": "r²SCAN, from the Berry phases and stresses of strained cells, the Born charges and the vibrations at Γ, at 0 K", "program": "our DFT code", "known_error": "In our tests of r²SCAN on three crystals like wurtzite, d₃₃ was 2 to 20% from the measured one, and a soft crystal's coefficients, or those whose electrons' and atoms' parts largely cancel, can be much further off; none of those tests used our PAW files with 4f in the core."}, "notes": ["The coefficients are the independent ones of one domain, in Voigt's notation, with x along a and y in the plane of a and b. e is for a held strain, and d for a free crystal. Both change sign in the inverted crystal.", "The values leave out spin–orbit coupling.", "The remaining notes are on the crystal's structure and ground state.", "Tb is calculated as trivalent, with its 4f electrons held in the core, so their moment and levels are left out. Its PAW file is pslibrary's, regenerated with an added f projector that was set by agreement with VASP.", "Tb's filled 4f level can really lie above the anions' bands, and narrow the gap greatly.", "The gap in r²SCAN is usually too narrow, unless a real 4f level lies inside it.", "The ground state's values with spin–orbit coupling are our DFT code's without it, plus the changes that VASP finds in r²SCAN, since our DFT code can't add it with our PAW files that hold 4f electrons in the core."], "caution": "Some of these results are doubtful; see the notes after them.", "structure": {"cell": {"a": 8.478, "c": 5.363}, "sites": [["Tb", "6c", 0.0833, 0.358, 0], ["W", "2b", "1/3", "2/3", 0.458], ["B", "2a", 0, 0, 0.3368], ["O", "6c", 0.0523, 0.181, 0.3462], ["O", "6c", 0.1337, 0.619, 0.2245], ["O", "6c", 0.1977, 0.7315, 0.6653]], "relaxed_in": "r²SCAN", "starting_structure": "a calculated one from the Materials Project"}, "values": {"largest_longitudinal_e_C_per_m2": 0.71, "largest_longitudinal_d_pC_per_N": 4.5, "largest_shear_d_pC_per_N": 10.3, "size_of_hydrostatic_d_pC_per_N": 2.5, "largest_longitudinal_g_mV_m_per_N": 32.8, "largest_thickness_coupling_k2_percent": 1.7, "largest_shear_thickness_coupling_k2_percent": 4.8, "largest_clamped_film_e31f_C_per_m2": 0.66, "largest_harvesting_figure_GPa": 3.3, "e_C_per_m2": {"e14": -0.23, "e15": 0.62, "e31": 0.32, "e33": 0.44}, "d_pC_per_N": {"d14": -3.8, "d15": 10.3, "d31": 0.6, "d33": 1.3}, "elastic_constants_GPa": {"C11": 235, "C12": 96.2, "C13": 90.2, "C33": 250, "C44": 60.7}}, "ground_state": {"method": "r²SCAN", "program": "our DFT code", "energy_above_hull_meV_per_atom": 3, "magnetic_order_without_4f_moments": "none"}, "notes_on_the_results": {"notes": ["The longitudinal e is largest in size along any direction 47° from c, at +0.71 C/m². Of that, −0.03 comes from the electrons with the atoms held, and +0.74 from the atoms' shifts, to which the vibration at 154 cm⁻¹ (67% O and 22% Tb, by kinetic energy) gives +0.45.", "A plate's most nearly longitudinal thickness vibration has a coupling k² of up to 1.7%, with the plate's normal along any direction 48° from c. Along it, the static permittivity with the cell held is 14.9, and the stiffness against stretching is 226 GPa. A shear thickness vibration's k² is up to 4.8%, with the normal along any direction normal to c. Its motion is along (x, y, z) = (0.00, 0.00, 1.00) if the normal lies along x, with an e of 0.62 C/m² in size and a stiffness at zero field of 60.7 GPa. The static permittivity along that normal is 14.2.", "In a film that its substrate holds in the plane, the transverse coefficient e₃₁,f, which is the charge on its faces for a stretch in the plane, is up to 0.66 C/m² in size, with the film's normal along any direction 61° from c. With that normal, e₃₁,f is −0.66 C/m² for a stretch along (x, y, z) = (−0.46, 0.31, 0.83) if the normal lies between x and z, against −0.04 for one across that. Of the −0.66, +0.03 comes from the electrons with the atoms held, and −0.69 from the atoms' shifts. The harvesting figure e₃₁,f²/ε is up to 3.3 GPa, with the normal along any direction 61° from c, where the film's relative permittivity is 15.0.", "In size, the largest longitudinal d is 4.5 pC/N, along any direction 52° from c. The largest voltage coefficient g of a plate with electrodes on its faces, which is d over the free crystal's permittivity, both along its normal, is 32.8 mV m/N, along any direction 53° from c. The largest shear coefficient of any cut is 10.3 pC/N in size, with the field along any direction normal to c, and the shear in a plane that contains the field. The hydrostatic coefficient, which is the polarisation that an equal pressure on all sides gives, is 2.5 pC/N in size. For a field along the polar axis, in whichever sense gives the larger result, the least of the three principal strain coefficients is 0.6 pC/N. That is no further from zero than its error of 0.8 pC/N, so its sign isn't settled."]}, "run_times": {"this_property": ["Our DFT code, r²SCAN DFPT Γ-point phonons, permittivity and Born charges with their ground state (28 atoms, 45 k-points): 39 min on 4 vCPUs (AMD EPYC 9R45).", "Our DFT code, r²SCAN single point with Berry-phase polarisation, 3 runs (28 atoms, 45 k-points): 23 to 24 s each on 4 vCPUs (Intel Xeon), summing to 71 s.", "Our DFT code, r²SCAN single point with Berry-phase polarisation, 2 runs (28 atoms, 45 k-points): 14 to 21 s each on 16 vCPUs (Intel Xeon).", "Together these used 2.9 vCPU-hours."]}}